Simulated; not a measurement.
{"formula": "NaInSe2", "space_group": "R-3m", "property": "relaxed structure and ground state", "method": {"name": "r²SCAN+D4", "program": "dft", "in_general": "The crystal is relaxed with density functional theory in a plane-wave PAW code, using r²SCAN+D4, with spin. That is r²SCAN, a meta-GGA functional, with the D4 correction for dispersion forces. DFT starts from a learned potential's guess (PET-MAD or PET-OMat) where that lies near the starting structure, and from the starting structure too where the guess goes far. A few collinear magnetic orders are tried wherever a moment survives, and the relaxation keeps the starting symmetry unless such an order lowers it. All this is at 0 K, for perfectly ordered crystals, without zero-point energy, spin–orbit coupling or a Hubbard U. D4 adds an attraction between pairs of atoms, whose strength goes by their elements, their numbers of neighbours and their estimated charges, and a term for triples. For many elements the pairs' strength can change abruptly with the number of neighbours, which put steps of up to 40 meV per atom in the energies of their measured crystals as we scaled the cells. Such steps turned up with Be, Na, Mg, K, Ca, Cr, Mn, Fe, Co, Ni, Rb, Sr, Tc, Ru, Pd, In, Sn, Cs, Ba, Eu, Re, Os, Tl and Pb, though seldom with some of them. Smaller ones, of up to about 7 meV per atom, also turned up with some of the other elements, most often Mo and W."}, "notes": ["The dispersion term of r²SCAN+D4 can change abruptly with an atom's number of neighbours. As we scaled measured crystals' cells, this put steps of up to 18 meV per atom in the energies of some with Na, and of up to 8 meV per atom in the energies of some with In. We didn't check this crystal or its elements' references for such a step. One could make its cell and energy wrong."], "structure": {"cell": {"a": 3.984, "c": 20.749}, "sites": [["Na", "3a", 0, 0, 0], ["In", "3b", 0, 0, 0.5], ["Se", "6c", 0, 0, 0.241]], "relaxed_in": "r²SCAN+D4", "starting_structure": "a measured one from the Crystallography Open Database", "before_relaxation": {"space_group": "R-3m", "cell": {"a": 3.972, "c": 20.89}, "sites": [["Na", "3a", 0, 0, 0], ["In", "3b", 0, 0, 0.5], ["Se", "6c", 0, 0, 0.24]]}}, "values": {"volume_Å3_per_atom": 23.77, "density_g_per_cm3": 5.17, "formation_energy_eV_per_atom": -1.011, "band_gap_eV": 1.49, "least_direct_gap_eV": 1.75, "magnetic_order": "none"}, "measured": ["Measured at an unlisted temperature: a = 3.972 Å and c = 20.890 Å (Hoppe et al., Zeitschrift für anorganische und allgemeine Chemie 309, 49, 1961; COD 1537426). The relaxed volume is 0.1% smaller. In the measured cell, the relaxed fractional coordinates put every atom within 0.03 Å of its measured place."], "notes_on_the_results": {"notes": ["Relaxed NaInSe₂: space group R-3m, 4 atoms in the primitive cell, 23.77 Å³ per atom, 5.17 g/cm³", "Neighbours: Na has 6 Se at 2.99 Å [NaSe₆ octahedron, angles 83 to 97°]. In has 6 Se at 2.77 Å [InSe₆ octahedron]. Se has 3 In at 2.77 Å and 3 Na at 2.99 Å. The shortest Na–Na distance is 3.98 Å and In–In 3.98 Å.", "Formation energy: −1.011 eV per atom, from bcc Na (space group Im-3m), fcc In (space group Fm-3m, not its usual form) and trigonal Se (space group P3_121).", "Magnetism: no moments survive from a start with parallel spins.", "Band gap (r²SCAN+D4): 1.49 eV, indirect, from a point near k = (0, 0.12, 1.06) to the zone-boundary point k = (0, 0.5, 1). The least direct gap is 1.75 eV, at the zone-boundary point k = (0, 0.5, 1). Here k is in the reciprocal axes of the conventional cell."]}, "run_times": {"this_calculation": ["r²SCAN+D4 single point, 2 runs (4 atoms): 6 s (500 k-points) and 9 s (108 k-points, spin-polarised) on 4 vCPUs (Intel Xeon).", "r²SCAN+D4 relaxation (4 atoms, 108 k-points, 6 steps): 11 s on 4 vCPUs (Intel Xeon).", "r²SCAN+D4 single point with band energies, 3 runs (4 atoms, 108 k-points): from 3 s (bands at 55 k-points) to 5 s (bands at 81 k-points) on 4 vCPUs (Intel Xeon), summing to 12 s.", "Together these used 2.5 vCPU-minutes."]}}